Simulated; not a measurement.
{"formula": "RbAgI2", "space_group": "Cmcm", "property": "orbital make-up of the electronic states", "method": {"name": "r²SCAN+rVV10, with Löwdin's projections of the states", "program": "our DFT code", "known_error": "In our tests on 61 crystals, our DFT code and VASP agreed within 0.05 eV on a centre and 1 point on a share nine times in ten, but another choice of orbitals often changes a share by 10 to 60% of itself, and typically moves a centre by 0.1 eV, or by 0.3 for an early metal's d and 0.7 for a metal's p."}, "notes": ["Our DFT code projects the states on free atoms' orbitals, made orthogonal by Löwdin's method, and our own script averages over energy, so counts and shares are approximate.", "A shell's centre is the mean energy of the middle 80% of its filled states, over all its element's atoms, and its marks are the means around their 10% and 90% points. Its count includes its share of the bonds, so a formally empty shell has one too.", "Energies are from the valence-band top, and states are counted down to −12 eV, or −17 for Rb 4p and I 5p. A shell may have gaps between its marks, so its centre is a mean and needn't be a level. Weight in a distant band can pull a mark far out, and the centre too.", "The shares of the highest filled and the lowest empty state are means over any states that are degenerate with them. Those within 0.3 eV can differ, since a flatter band nearby can outweigh that state.", "These states are calculated without spin–orbit coupling, which would split I 5p and Rb 4p.", "The remaining notes are on the crystal's structure and ground state.", "r²SCAN+rVV10 puts Cu's and Ag's filled d levels too high, so such a compound's gap is typically 1 to 2 eV too narrow, and can close.", "With spin–orbit coupling a gap in r²SCAN+rVV10 is usually too narrow, so it needn't be nearer the real one than the gap without."], "caution": "Some of these results are doubtful; see the notes after them.", "structure": {"cell": {"a": 4.796, "b": 16.028, "c": 8.281}, "sites": [["Rb", "4c", 0, 0.3852, 0.25], ["Ag", "4c", 0, 0.1244, 0.25], ["I", "4a", 0, 0, 0], ["I", "4c", 0, 0.7144, 0.25]], "relaxed_in": "r²SCAN+rVV10", "starting_structure": "a calculated one, made by putting other elements into a structure from the Materials Project or the Crystallography Open Database and relaxing it with the learned potential PET-OMat"}, "values": {"filled_shells": {"Rb 4p": {"electrons_per_atom": 6.0, "centre_eV": -10.49, "lower_mark_eV": -10.6, "upper_mark_eV": -10.4}, "Ag 4d": {"electrons_per_atom": 9.9, "centre_eV": -2.93, "lower_mark_eV": -3.8, "upper_mark_eV": -1.2}, "I 5p": {"electrons_per_atom": 5.6, "centre_eV": -1.86, "lower_mark_eV": -3.8, "upper_mark_eV": -0.6}}, "shares_within_0.3_eV_of_the_valence_band_top_percent": {"I 5p": 74, "Ag 4d": 24, "the rest": 2}, "shares_within_0.3_eV_of_the_conduction_band_bottom_percent": {"I 5p": 10, "Ag 4d": 1, "the rest": 88}, "shares_of_the_highest_filled_state_percent": {"I 5p": 74, "Ag 4d": 25, "the rest": 1}, "shares_of_the_lowest_empty_state_percent": {"I 5p": 7, "Ag 4d": 1, "the rest": 92}}, "ground_state": {"method": "r²SCAN+rVV10", "program": "our DFT code", "energy_above_hull_meV_per_atom": 23, "magnetic_order": "none"}, "notes_on_the_results": {"notes": ["The highest energy at which Rb 4p holds most of the states is −10.39 eV, and the next band begins 6.30 eV above that.", "The rest of the states lies in shells that aren't named, such as most elements' outer s, or in no orbital, as between the atoms. At the conduction-band bottom it is so large that the named shells are a poor description. Most metals' empty p shells aren't projected on, so their neighbours' counts and shares take in part of that weight."]}, "run_times": {"this_property": ["Our DFT code, r²SCAN+rVV10 single point with density of states (8 atoms, 108 k-points, 1,008-point k-mesh for the density of states): 30 s on 16 vCPUs (Intel Xeon)."]}}